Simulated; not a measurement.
{"formula": "Hf3Rh2CuZn3", "space_group": "P-62m", "property": "Bader charges", "method": {"name": "r²SCAN, with Bader's analysis of the density", "program": "our DFT code", "known_error": "In our tests on over 100 crystals, our DFT code's and VASP's mean charges of an element differed by 0.01 e in the median, and by about 0.3 e at most, in perchlorates, where our DFT code's match a calculation with all the electrons."}, "notes": ["A Bader charge is not an oxidation state: in a salt it's usually smaller, and in an alloy it also counts how the atoms share the space.", "Our own script averages the atoms' charges, and gives any maximum of the density on a bond between two like atoms of a non-metal or metalloid to those atoms.", "Electrons between the atoms, as in an electride, count as an atom's unless the density has a maximum there.", "The values leave out spin–orbit coupling."], "values": {"mean_charges_e": {"Hf": 1.63, "Rh": -1.72, "Cu": -0.72, "Zn": -0.24}, "mean_basin_volumes_Å3": {"Hf": 13.9, "Rh": 21.4, "Cu": 15.4, "Zn": 15.2}}, "structure": {"cell": {"a": 7.175, "c": 3.262}, "sites": [["Hf", "3f", 0.4037, 0, 0], ["Rh", "2d", "1/3", "2/3", 0.5], ["Cu", "1a", 0, 0, 0], ["Zn", "3g", 0.7423, 0, 0.5]], "relaxed_in": "r²SCAN", "starting_structure": "a calculated one from the Alexandria database"}, "ground_state": {"method": "r²SCAN", "program": "our DFT code", "energy_above_hull_meV_per_atom": 12, "magnetic_order": "none"}, "run_times": {"this_property": ["Our DFT code, r²SCAN single point with Bader charges (9 atoms, 735 k-points): 50 s on 4 vCPUs (AMD EPYC)."]}}